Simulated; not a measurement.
{"formula": "Ce2UNpN6", "space_group": "P2_1/c", "property": "Bader charges", "method": {"name": "r²SCAN, with Bader's analysis of the density", "program": "our DFT code", "known_error": "In our tests on over 100 crystals, our DFT code's and VASP's mean charges of an element differed by 0.01 e in the median, and by about 0.3 e at most, in perchlorates, where our DFT code's match a calculation with all the electrons."}, "notes": ["A Bader charge is not an oxidation state: in a salt it's usually smaller, and in an alloy it also counts how the atoms share the space.", "Our own script averages the atoms' charges, and gives any maximum of the density on a bond between two like atoms of a non-metal or metalloid to those atoms.", "Electrons between the atoms, as in an electride, count as an atom's unless the density has a maximum there.", "The values leave out spin–orbit coupling.", "The remaining notes are on the crystal's structure and ground state.", "r²SCAN leaves the 4f electron of trivalent Ce at the Fermi level, which can make an insulator a metal. A partly filled 4f shell has several states in r²SCAN, and a calculation can end in one that is up to 0.1 eV per atom above the lowest.", "A partly filled 5f shell has several states in r²SCAN, and a calculation can end in one that is up to 0.1 eV per atom above the lowest, with another gap and another ranking of the magnetic orders. In our tests, r²SCAN's volumes for metals with moments on uranium, plutonium or americium ran from 6% too small to 15% too large. In our tests against measurement, r²SCAN bound U₂N₃ too strongly, by 0.12 to 0.15 eV per atom, though it had UN's formation energy right.", "The ground state's moments on neptunium are the spins alone, without the orbital moments that spin–orbit coupling brings. The real moments on neptunium, and their order, may be quite different, and in many such metals they vanish.", "DFT can miss strong correlation in the 5f bands of uranium and neptunium, so the real states at the Fermi level may be quite different.", "r²SCAN can give a metal moments that are too large, or that the real one lacks, and can choose the wrong order."], "caution": "The crystal's structure or ground state is in some doubt; see the notes after the results.", "structure": {"cell": {"a": 5.851, "b": 5.992, "c": 10.219, "beta": 124.9}, "sites": [["Ce", "4e", 0.2606, 0.0472, 0.75], ["U", "2a", 0, 0, 0], ["Np", "2d", 0.5, 0, 0.5], ["N", "4e", 0.1451, 0.0349, 0.2514], ["N", "4e", 0.2695, 0.6942, 0.0545], ["N", "4e", 0.3424, 0.1949, 0.055]], "relaxed_in": "r²SCAN", "starting_structure": "a calculated one from the Alexandria database"}, "values": {"mean_charges_e": {"Ce": 1.98, "U": 2.49, "Np": 2.33, "N": -1.46}, "mean_basin_volumes_Å3": {"Ce": 17.9, "U": 14.8, "Np": 14.6, "N": 13.6}}, "ground_state": {"method": "r²SCAN", "program": "our DFT code", "energy_above_hull_meV_per_atom": 10, "magnetic_order": "ferromagnetic"}, "notes_on_the_results": {"notes": ["The remaining notes are on the crystal's structure and ground state.", "Spin–orbit coupling takes the ground state's density of states at the Fermi level from 0.26 to 0.51 per eV per atom. So large a change may come from a sharp peak, and is then unreliable."]}, "run_times": {"this_property": ["Our DFT code, r²SCAN single point with Bader charges (20 atoms, 360 k-points, spin-polarised): 2.1 min on 16 vCPUs (AMD EPYC)."]}}